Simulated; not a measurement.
{"step": "cyclo[CH2CH2CH2CH2CH]* → cyclo[CH2CH2CH2CHCH]* + H*", "face": "ε-TaN(10-11)", "about": "Part of a network of reactions for the thermal atomic layer deposition of TaN on itself. The slab was cut from the crystal at rev-vdW-DF2's lattice (a = 5.210, c = 2.913 Å), and is 9.2 Å thick, with its lowest 58% of atoms held and N outermost. In rev-vdW-DF2 it had the lowest surface energy of 12 endings with the film's own formula, of 4 low-index faces that aren't polar, each in its smallest cell. In rev-vdW-DF2's tests of this slab with Cl, CO and an adatom, a finer k-mesh than the energies' moved an energy of adsorption by up to 0.02 eV (0.7%), a wider cell (where the site was the same) by 0.006 eV (0.3%), and more held layers by 0.03 eV (1.1%), where the percentages are of those energies' mean size. Vibrations are taken on a rigid slab, so by the reduced mass the stretch of a bond to one of its N, other than H's, can be a quarter or more too low. The film is taken to be this form of the crystal, though it may grow in another, or be amorphous.", "method": "Plane-wave PAW DFT in our DFT code. rev-vdW-DF2 made the structures and vibrations, from starts that learned potentials proposed, and r²SCAN+rVV10, optB88-vdW and RPBE are single points on those structures. optB88-vdW is close kin to rev-vdW-DF2, so their agreement shows little, and RPBE has no dispersion, so it binds large fragments too weakly. A star marks what is adsorbed. Each fragment is alone in its cell on a clean face, where a film that grows is crowded and rough. Energies are electronic, with no zero-point energy unless they say so. The slab is Ta48N48, with its lowest 56 atoms held, in a cell of 1.12 nm² by 27.5 Å, with a dipole correction. Its k-mesh is 2×2 shifted for structures and 3×3 shifted for energies, which are extrapolated from a Gaussian smearing of 0.2 eV. Each energy had a search for lower electronic states. rev-vdW-DF2's also tested for a magnet, and the other methods have spin only where it found one. Wavenumbers are with the slab held still, so by the reduced mass the stretch of a bond to one of its atoms is too low, by up to about half where that atom is much the lighter. Reactants and products are each at their lowest found, and apart, from runs that aren't among those timed here. Atoms count as bonded within 1.22 times the sum of their covalent radii plus 0.1 Å, and hollows of different stacking aren't told apart.", "search": "The learned potential PET-MAD began 18 scans and 40 guesses with the bonds half made, and refined the lowest, which it also tried at 24 other places. Another learned potential climbed from 32 copies of the lowest tops. DFT tried 3 of the lowest paths, and a lower one may exist. Moves between sites and conformers are taken to be faster than the step. One calculator jumped between all these structures, which is the likely cause of any warning on its trajectory's energy.", "known_errors": ["Against 15 barriers of small molecules on Ru, Rh, Ir and NiAl, derived from measurements (three are those of functionals that match molecular beams, one of them RPBE), the mean absolute error was 0.41 eV (46% of the mean size) in rev-vdW-DF2, 0.50 (55%) in r²SCAN+rVV10, 0.35 (39%) in optB88-vdW and 0.16 (18%) in RPBE. On average rev-vdW-DF2 put the 7 from the gas 0.56 eV (77%) too low, the 5 splittings on the surface 0.29 eV (31%) too low and the 3 recombinations 0.28 eV (22%) too high. In rev-vdW-DF2, 29 differences between them of over 0.2 eV (0.87 on average) were 58% off, and 86% had the right sign. So rev-vdW-DF2 missed our pass mark (0.2 eV and 25%, with differences under 50% off and 85% right in sign). RPBE met it. Trends between faces are barely tested. No measured case had a halogen, a precursor or a large ligand, or was on Mo or a silicide.", "A random 162 steps were searched again on PET-MAD alone, about three times as hard and from another seed. In rev-vdW-DF2 its top was over 0.1 eV lower (about 14% of a typical barrier) in 24, and that much higher in 11. Only 10 of the lower ones were converged saddles that lead to the products, and those were at most 0.5 eV lower.", "As a test of the program alone, VASP made r²SCAN+rVV10 single points on the same structures for 1099 steps of smaller fragments without spin. Its barriers differed from our DFT code's by a mean 0.004 eV (0.6% of their mean size), and by at most 0.03."], "outcome": "The top is a saddle that was converged on DFT's forces, with a negative curvature along its mode. DFT relaxations from its two sides gave the structures before and after it. Those could stop at 0.05 eV/Å, so either may be a shelf and no true minimum.", "top_above_the_reactants_eV": {"rev-vdW-DF2": 0.33, "r²SCAN+rVV10": 0.4, "optB88-vdW": 0.3, "RPBE": 0.19, "range": "0.21 eV, 69% of their mean size (0.10 eV without RPBE)"}, "reaction_energy_eV": {"rev-vdW-DF2": -0.78, "r²SCAN+rVV10": -0.84, "optB88-vdW": -0.73, "RPBE": -0.55, "range": "0.29 eV, 40% of their mean size (0.11 eV without RPBE)", "signs": "agree"}, "rates": {"about": "By transition-state theory, at kT/h over the highest in free energy of the top and the two sides, with no tunnelling, diffusion or count of equivalent paths. Where two fragments meet, a constant is per site, and is to be multiplied by both coverages. The adsorbate's atoms vibrate harmonically on a rigid slab, with imaginary modes and those under 50 cm⁻¹ raised to that, which understates the entropy of what is loosely bound.", "°C": [200, 300, 400], "forward": {"rev-vdW-DF2_zero_point_change_to_the_top_eV": -0.12, "rev-vdW-DF2_prefactor_over_the_top_at_300_°C_per_s": "1.8e+13", "log10_rate_constant_per_s": {"rev-vdW-DF2": [10.9, 11.4, 11.7], "r²SCAN+rVV10": [10.2, 10.8, 11.2], "optB88-vdW": [11.2, 11.6, 11.9], "RPBE": [12.4, 12.6, 12.7], "range": [2.2, 1.8, 1.5], "range_without_RPBE": [1.0, 0.8, 0.7]}}, "backward": {"rev-vdW-DF2_zero_point_change_to_the_top_eV": 0.01, "rev-vdW-DF2_prefactor_over_the_top_at_300_°C_per_s": "5.0e+13", "log10_rate_constant_per_s": {"rev-vdW-DF2": [1.7, 3.8, 5.4], "r²SCAN+rVV10": [0.3, 2.7, 4.4], "optB88-vdW": [2.4, 4.5, 5.9], "RPBE": [5.6, 7.1, 8.1], "range": [5.3, 4.4, 3.7], "range_without_RPBE": [2.1, 1.8, 1.5]}}}, "in_rev-vdW-DF2": {"apart": {"cyclo[CH2CH2CH2CH2CH]*": "C to 2 Ta; C to 1 Ta; H to 1 Ta", "cyclo[CH2CH2CH2CHCH]*": "C to 2 Ta (×2); H to 1 Ta (×2); C to 1 Ta", "H*": "H to 2 Ta"}, "along_the_path": {"before": {"eV_against_the_top_on_the_structures_mesh": -0.06, "parting_C3–H5_Å": 1.22, "bonded": "C to 1 Ta (×2); H to 1 Ta"}, "top": {"eV_against_the_top_on_the_structures_mesh": 0.0, "parting_C3–H5_Å": 1.5, "bonded": "C to 1 Ta (×2); H to 2 Ta"}, "after": {"eV_against_the_top_on_the_structures_mesh": -0.33, "parting_C3–H5_Å": 2.69, "bonded": "C to 1 Ta (×2); H to 2 Ta"}}, "at_the_top": {"bonds_to_the_slab_Å": {"C1–Ta(s)": [2.31], "C3–Ta(s)": [2.57], "H5–Ta(s)": [1.92, 2.18]}, "own_bonds_Å": {"C1–C3": 1.43, "C3–C6": 1.52, "C6–C9": 1.54, "C1–C12": 1.53, "C9–C12": 1.54}, "bader_charge_e": -0.46, "bader_charges_e": {"C1": -0.27, "C3": -0.1, "C6": 0.05, "C9": 0.04, "C12": 0.05}, "work_function_eV": {"clean": 4.28, "with_it": 3.8}, "d_band_centre_of_the_bonded_atoms_when_clean_eV": 0.93, "largest_move_of_a_slab_atom_Å": 0.13, "wavenumbers_cm-1": "615i 51 61 85 168 205 215 352 473 596 698 797 828 864 876 892 925 947 1019 1022 1075 1117 1161 1168 1205 1240 1260 1277 1309 1353 1422 1432 1446 1537 2906 2930 2969 2973 2977 3000 3025 3037", "structure_Å": "C1 0.00 0.00 1.74; H2 -1.08 -0.15 1.63; C3 0.85 -1.15 1.81; H4 0.43 -2.16 1.76; H5 1.57 -1.37 0.51; C6 2.00 -0.89 2.78; H7 1.77 -1.47 3.69; H8 2.97 -1.25 2.42; C9 1.96 0.62 3.05; H10 2.66 1.14 2.38; H11 2.24 0.86 4.08; C12 0.51 1.06 2.72; H13 -0.12 1.02 3.62; H14 0.46 2.08 2.33; Ta(s) 0.77 0.09 -0.44; Ta(s) 2.06 -2.57 -1.24"}}, "run_times": ["a search for a fragment's poses with the learned potential PET-MAD (110 atoms): 938 s on 16 vCPUs (AMD EPYC).", "a search for a step's saddles with the learned potential PET-MAD (110 atoms): 1,087 s on 16 vCPUs (AMD EPYC).", "rev-vdW-DF2 search for a saddle and its ends in our DFT code, with the learned potential PET-MAD choosing the steps, 2 runs (110 atoms): 1,614 to 2,466 s each on 16 vCPUs (AMD EPYC, Intel Xeon).", "rev-vdW-DF2 relaxation of a slab in our DFT code (96 atoms): 72 s on 16 vCPUs (AMD EPYC).", "rev-vdW-DF2 single point on a slab in our DFT code, with a search for lower electronic states, 3 runs (96 to 110 atoms): 88 to 1,366 s each on 16 vCPUs (AMD EPYC, Intel Xeon).", "r²SCAN+rVV10 single point on a slab in our DFT code, with a search for lower electronic states, 2 runs (96 to 110 atoms): 280 to 398 s each on 16 vCPUs (AMD EPYC).", "optB88-vdW single point on a slab in our DFT code, with a search for lower electronic states, 2 runs (96 to 110 atoms): 127 to 137 s each on 16 vCPUs (Intel Xeon).", "RPBE single point on a slab in our DFT code, with a search for lower electronic states, 2 runs (96 to 110 atoms): 103 to 135 s each on 16 vCPUs (AMD EPYC, Intel Xeon).", "searches for saddles and their ends with a learned potential, and not DFT (110 atoms): 24 s on one shared H100.", "rev-vdW-DF2 force constants of an adsorbate by finite differences in our DFT code, 3 runs (110 atoms): 667 to 2,152 s each on 16 vCPUs (AMD EPYC, Intel Xeon)."]}